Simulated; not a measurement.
{"formula": "Sc5Zr4N10", "space_group": "C2/m", "property": "electric field gradients and quadrupole couplings", "method": {"name": "r²SCAN", "program": "dft", "known_error": "In our tests on 74 crystals, 83 quadrupole couplings of various elements lay typically 10% from the measured ones, and within 25% four times in five, though small ones can be far off."}, "notes": ["The gradients are for atoms at rest. Vzz is the tensor's principal value of largest size. A coupling is the size of eQVzz/h, for the isotope's tabulated quadrupole moment Q (Stone, IAEA, INDC(NDS)-0833, 2021). A site's number counts its element's sites in the structure's order."], "caution": "Some of these results are doubtful; see the notes after them.", "structure": {"cell": {"a": 10.162, "b": 4.477, "c": 10.151, "beta": 90.08}, "sites": [["Sc", "2a", 0, 0, 0], ["Sc", "4i", 0.302, 0, 0.0963], ["Sc", "4i", 0.3998, 0, 0.7992], ["Zr", "4i", 0.0931, 0, 0.6952], ["Zr", "4i", 0.1999, 0, 0.4029], ["N", "2b", 0, 0.5, 0], ["N", "2c", 0, 0, 0.5], ["N", "4i", 0.0995, 0, 0.2029], ["N", "4i", 0.199, 0, 0.9003], ["N", "4i", 0.2837, 0, 0.6041], ["N", "4i", 0.3939, 0, 0.2875]], "relaxed_in": "r²SCAN", "starting_structure": "a calculated one from the Materials Project"}, "values": {"sites": {"Sc1": {"Vzz_1e21_V_per_m2": 1.98, "asymmetry": 0.64, "Vzz_axis": "towards a neighbouring N", "isotope": "45Sc", "quadrupole_coupling_size_MHz": 10.5, "highest_NQR_line_MHz": 2.16}, "Sc2": {"Vzz_1e21_V_per_m2": 2.24, "asymmetry": 0.86, "Vzz_axis": "towards a neighbouring N", "isotope": "45Sc", "quadrupole_coupling_size_MHz": 11.9, "highest_NQR_line_MHz": 2.35}, "Sc3": {"Vzz_1e21_V_per_m2": 1.14, "asymmetry": 0.87, "Vzz_axis": "at 89° to its shortest bond (to N)", "isotope": "45Sc", "quadrupole_coupling_size_MHz": 6.08, "highest_NQR_line_MHz": 1.2}, "Zr1": {"Vzz_1e21_V_per_m2": -5.49, "asymmetry": 0.02, "isotope": "91Zr", "quadrupole_coupling_size_MHz": 23.4, "highest_NQR_line_MHz": 7.01}, "Zr2": {"Vzz_1e21_V_per_m2": -2.2, "asymmetry": 0.51, "isotope": "91Zr", "quadrupole_coupling_size_MHz": 9.35, "highest_NQR_line_MHz": 2.68}, "N1": {"Vzz_1e21_V_per_m2": 0.67, "asymmetry": 0.74, "isotope": "14N", "quadrupole_coupling_size_MHz": 0.332, "highest_NQR_line_MHz": 0.31}, "N2": {"Vzz_1e21_V_per_m2": -1.25, "asymmetry": 0.24, "isotope": "14N", "quadrupole_coupling_size_MHz": 0.617, "highest_NQR_line_MHz": 0.499}, "N3": {"Vzz_1e21_V_per_m2": -0.66, "asymmetry": 0.72, "isotope": "14N", "quadrupole_coupling_size_MHz": 0.327, "highest_NQR_line_MHz": 0.304}, "N4": {"Vzz_1e21_V_per_m2": 0.58, "asymmetry": 0.94, "isotope": "14N", "quadrupole_coupling_size_MHz": 0.288, "highest_NQR_line_MHz": 0.283}, "N5": {"Vzz_1e21_V_per_m2": -1.5, "asymmetry": 0.17, "isotope": "14N", "quadrupole_coupling_size_MHz": 0.741, "highest_NQR_line_MHz": 0.588}, "N6": {"Vzz_1e21_V_per_m2": 1.0, "asymmetry": 0.85, "isotope": "14N", "quadrupole_coupling_size_MHz": 0.496, "highest_NQR_line_MHz": 0.478}}}, "ground_state": {"method": "r²SCAN", "program": "dft", "energy_above_hull_meV_per_atom": 45, "magnetic_order": "none"}, "notes_on_the_results": {"notes": ["At Zr1, Zr2, N1, N2, N3, N4, N5 and N6, a coarser mesh of k-points may change the gradient by up to a quarter, or by 0.04 × 10²¹ V/m² where it is small.", "Where the asymmetry is near 1, Vzz's sign and axis say little."]}, "run_times": {"this_property": ["r²SCAN single point with electric field gradients, 2 runs (19 atoms): 13 s (384 k-points) and 28 s (960 k-points) on 16 vCPUs (AMD EPYC)."]}}